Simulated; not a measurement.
{"formula": "YScNiPt", "space_group": "F-43m", "property": "optical response and colour of a metal", "method": {"name": "r²SCAN", "program": "dft", "known_error": "In our tests on 21 metals, its reflectance near 633 nm missed the measured one by 4 percentage points in the median, but by 19 to 28 in copper, TiN and AuAl₂, and in an earlier test by 38 in VN."}, "notes": ["The spectrum is that of independent particles, without local fields or spin–orbit coupling. The free electrons' damping isn't calculated, but taken as 0.1 eV. The transitions between bands are smeared by 0.1 eV, and their lifetimes, which would smooth peaks and dips, are left out.", "A reflectance is a flat surface's at normal incidence, and the colour is that of its mirror reflection in daylight. They and ε are means over polarisations. The film is free-standing and has that mean ε, and the sunlight is AM1.5G. The sphere is far smaller than the wavelength, and a value for a range is a mean over photon energy. The dip is the lowest clear local minimum from 390 to 750 nm, and its place is only rough.", "The lowest plasmon is taken as the first energy at which ε₁ rises through zero with an ε₂ under 2, or under 5 if that zero is sharp. The strongest peak of energy loss can lie far higher. Over 8 eV ε₁ often grazes zero, so the plasmon can be many eV wide, and another zero could have counted. Its energy hasn't been tested against measurement."], "values": {"unscreened_plasma_energy_of_free_electrons_eV": 5.99, "lowest_plasmon_eV": 12.28, "interband_onset_eV": null, "reflectance_percent": {"450 nm": 31, "550 nm": 45, "633 nm": 51, "650 nm": 52}, "permittivity_at_633_nm": {"ε1": -3.6, "ε2": 9.6}, "dip_in_reflectance": {"wavelength_nm": 460, "reflectance_percent": 31}, "interband_ε2": {"0.5 eV": 29, "0.75 eV": 13, "1 eV": 15, "1.25 eV": 14, "1.5 eV": 9.2, "2 eV": 9.0, "3 eV": 8.3, "5 eV": 8.9}, "plasmonic_quality_−ε1/ε2_at_633_nm": 0.38, "colour_CIELAB": {"L*": 73, "a*": 2, "b*": 15, "C*": 15}, "sunlight_absorbed_by_an_opaque_piece_percent": 40, "daylight_through_a_10_nm_film_percent": 45, "absorption_of_a_small_sphere_in_water_um2_per_um3": {"400 to 700 nm": 26, "700 to 1350 nm": 7.8}, "mean_interband_ε2_from_800_to_2500_nm": 14}, "structure": {"cell": {"a": 6.668}, "sites": [["Y", "4a", 0, 0, 0], ["Sc", "4b", 0.5, 0.5, 0.5], ["Ni", "4c", 0.25, 0.25, 0.25], ["Pt", "4d", 0.75, 0.75, 0.75]], "relaxed_in": "r²SCAN", "starting_structure": "a calculated one from the Alexandria database"}, "ground_state": {"method": "r²SCAN", "program": "dft", "energy_above_hull_meV_per_atom": 103, "magnetic_order": "none"}, "notes_on_the_results": {"notes": ["The mean ε₁ first rises through zero at 2.51 eV, but with an ε₂ of 6.9 that is too damped to count as a plasmon. The lowest zero that is sharp, or has little loss, is the plasmon at 12.28 eV.", "Up to 8 eV, the mean ε₂ of the transitions between bands has local peaks of 11 at 5.9 eV and 4.5 at 7.6 eV. It is already over 1 at 0.3 eV, the lowest energy that is looked at, so no onset is given. A clear window, in which it stays under 1 just above the plasmon, is looked for only where the plasmon lies under 5 eV.", "Between 0.5 and 5 eV, a small sphere of it in water absorbs with its most prominent peak at 2.46 eV, where its cross-section for each volume is 31 μm² per μm³ and ε is −0.55 + 7.1i. By 5 eV that cross-section has risen further, to 48. The sphere's plasmon needs ε₁ near −3.5 and a small ε₂."]}, "run_times": {"this_property": ["r²SCAN single point with independent-particle optics (4 atoms, 9×9×9 k-mesh, 73 bands, k·p interpolation between the k-points): 28 s on 4 vCPUs (AMD EPYC)."]}}